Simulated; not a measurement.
{"formula": "Ba2HgO2Br2", "space_group": "C2/m", "property": "band gap under pressure", "method": {"name": "r²SCAN+rVV10, from cells of slightly less and more volume with the shape and atoms relaxed, at 0 K", "program": "dft", "known_error": "In our tests of r²SCAN on nine mostly stiff crystals without moments, the gap's dE/d ln V was on average 1.0 eV from the measured one and its dE/dP 7 meV per GPa, though a soft crystal's error per GPa can be many times that."}, "notes": ["The slopes leave out spin–orbit coupling, which can change them.", "The remaining notes are on the crystal's structure and ground state.", "The gap in r²SCAN+rVV10 is typically 20 to 30% too narrow, by our tests."], "structure": {"cell": {"a": 12.104, "b": 4.258, "c": 8.308, "beta": 121.99}, "sites": [["Ba", "4i", 0.192, 0, 0.7567], ["Hg", "2a", 0, 0, 0], ["O", "4i", 0.1841, 0, 0.066], ["Br", "4i", 0.4248, 0, 0.6387]], "relaxed_in": "r²SCAN+rVV10", "starting_structure": "a calculated one, made by putting other elements into a structure from the Materials Project or the Crystallography Open Database and relaxing it with the learned potential PET-OMat"}, "values": {"gap_slope_with_pressure_meV_per_GPa": 55.0, "gap_slope_with_log_volume_eV": -2.21, "least_direct_gap_slope_with_log_volume_eV": -2.82, "hydrostatic_bulk_modulus_GPa": 40.1}, "ground_state": {"method": "r²SCAN+rVV10", "program": "dft", "energy_above_hull_meV_per_atom": 0, "band_gap_eV": 3.94, "band_gap_with_spin_orbit_eV": 3.89, "magnetic_order": "none"}, "notes_on_the_results": {"notes": ["With 2% less and more volume (steps of 0.02 in ln V), and the shape and atoms relaxed, the pressure changes by +0.85 and −0.76 GPa, which is a bulk modulus of 40.1 GPa. Each 1% of volume changes a by 0.21%, b by 0.32% and c by 0.40%, and the angles too.", "The r²SCAN+rVV10 gap changes by +45 meV when squeezed and by −43 meV when stretched, so dE/d ln V is −2.21 eV and dE/dP is 55.0 meV per GPa.", "The least direct gap changes by +57 meV when squeezed and by −56 meV when stretched, so its dE/d ln V is −2.82 eV and its dE/dP is 70.3 meV per GPa."]}, "run_times": {"this_property": ["r²SCAN+rVV10 relaxation in a fixed cell, 9 runs (7 atoms, 225 k-points): from 4 s (1 step) to 19 s (4 steps) on 16 vCPUs, summing to 91 s.", "r²SCAN+rVV10 single point with band energies, 3 runs (7 atoms, 60 k-points, bands at 64 k-points): 14 s each on 4 vCPUs (Intel Xeon), summing to 42 s.", "Together these used 27 vCPU-minutes."]}}